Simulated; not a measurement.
{"formula": "RbI3", "space_group": "Pnma", "property": "point defect", "of": {"defect": "I vacancy", "site": ["I", "4c", 0.3428, 0.25, 0.3468]}, "method": {"name": "r²SCAN+rVV10 supercell at one k-point, searched from several starting structures in PBEsol, corrected for its size, and set against HSE06's band edges", "program": "VASP 6.6.1, with our DFT code for the band edges and the permittivity, and pydefect 0.10.1 for the correction", "known_error": "Seven anion vacancies' levels were 0.6 eV from measured ones on average; formation energies were 0.5 eV off for Schottky and Frenkel pairs, nearly all in halides, and a like calculation of neutral oxygen vacancies was 0.8 eV off."}, "notes": ["The remaining notes are on the crystal's structure and ground state.", "The gap of a halide in r²SCAN+rVV10 is typically 25 to 35% too narrow, by our tests.", "With spin–orbit coupling a gap in r²SCAN+rVV10 is usually too narrow, so it needn't be nearer the real one than the gap without."], "caution": "Some of these results are doubtful; see the notes after them.", "structure": {"cell": {"a": 10.742, "b": 6.556, "c": 9.73}, "sites": [["Rb", "4c", 0.1695, 0.25, 0.0272], ["I", "4c", 0.1253, 0.25, 0.5443], ["I", "4c", 0.3428, 0.25, 0.3468], ["I", "4c", 0.4228, 0.25, 0.7625]], "relaxed_in": "r²SCAN+rVV10", "starting_structure": "a calculated one from the Materials Project"}, "values": {"host_band_gap_eV": 2.58, "stable_charges": [1, 0, -1], "transition_levels": [{"charges": "+1/0", "above_valence_band_eV": 0.98, "below_conduction_band_eV": 1.6}, {"charges": "0/-1", "above_valence_band_eV": 1.28, "below_conduction_band_eV": 1.3}], "formation_energy_with_fermi_level_at_valence_band_top_eV": {"+1": -0.13, "0": 0.86, "-1": 2.13}, "formation_energy_with_fermi_level_in_mid_gap_eV": 0.84, "growth_for_these_energies": {"chemical_potentials_from_elements_at_0_K_eV": {"I": -0.1}, "in_equilibrium_with": ["solid RbI from the Materials Project"]}, "unpaired_electrons": {"+1": 0, "0": 1, "-1": 0}, "capture_of_a_carrier": {"charge_before": 0, "captures": "electron", "zero_phonon_line_eV": 1.3, "relaxation_energy_eV": 0.89, "mean_phonon_energy_meV": 9, "huang_rhys_factor": 98.4, "classical_barrier_to_nonradiative_capture_eV": 0.05, "emission_peak_if_radiative_eV": null, "emission_width_at_300_K_eV": null}}, "ground_state": {"method": "r²SCAN+rVV10", "program": "our DFT code", "energy_above_hull_meV_per_atom": 0, "magnetic_order": "none"}, "notes_on_the_results": {"notes": ["From another starting structure this defect rearranged the whole cell, so a lower form exists, its energies are upper limits, and its levels may be wrong.", "Charges from +3 to −1 were calculated, in a supercell of 48 atoms whose images lie 9.7 Å apart. There, at one mean-value k-point, away from Γ, VASP relaxed eleven defect structures with PBEsol, and then, with r²SCAN+rVV10, the best at each charge that the defect held. A relaxation stops, often at its first step in the second functional, once it is predicted to gain under 4 meV more in the first or 8 meV in the second, and that gain is counted. One that runs out of steps may have up to 50 meV left. The size correction (after Kumagai and Oba) uses a static permittivity of 4.9 to 10.8 by axis. Of three sites it is on the one that is lowest at a charge of +1, by 0.02 and 0.10 eV in PBEsol. Its other charges were started only there, and on another site its levels may differ.", "Aligned by the mean electrostatic potential, HSE06's valence-band top lies 0.37 eV below r²SCAN+rVV10's, and its conduction-band bottom 0.24 eV above r²SCAN+rVV10's, whose gap is 1.97 eV with the supercell's settings. These values leave out spin–orbit coupling, which narrows the ground state's gap by 0.15 eV. Unless it is said below, a deep level stays put while those edges move, so its depth changes by that edge's shift.", "At a charge of +1, its nearest I (at first 3.02 Å away) moves about 0.25 Å outwards, and its nearest Rb (at first 3.62 Å away) moves about 0.5 Å inwards, and two I have formed a bond of 3.10 Å. At a charge of 0, with one unpaired electron and 93% of the atoms' spin on two I, its nearest I (at first 3.02 Å away) moves about 0.45 Å inwards, and its nearest Rb (at first 3.62 Å away) moves about 0.15 Å inwards. At a charge of −1, one I atom nearby moves 1.4 Å, to lie between two empty sites, and then has 1 I at 3.22 Å and 3 Rb at 3.59 to 3.93 Å.", "By these energies the crystal can't form from I₂ at 1000 K and 1 bar (−1.06 eV for I), so the growth that needs the least of that gas is taken, whether or not it is the best.", "At a charge of 0 the defect can capture an electron from the conduction-band bottom, which frees 1.30 eV. The atoms then move, by 15.6 amu^½ Å in mass-weighted distance, and give 0.89 eV to phonons, so the emission peaks at 0.42 eV. Of that relaxation, 0.03 eV is the correction for the cell's size, mostly for the ions' polarisation beyond it. The motion and its forces are only those within the cell. By the forces that set off that motion, the phonons' mean energy is 9 meV, and so the Huang–Rhys factor is 98. That makes the band 0.21 eV wide at half its height in the cold, and 0.51 eV at 300 K. The two states' parabolas cross 0.05 eV up, which is the classical barrier to capture without light. Any error in HSE06's gap passes into these energies. Stiff modes rule the phonons' mean energy, so the Huang–Rhys factor is a lower bound. By these energies so much of what the capture frees goes to phonons that it would hardly give light, so its peak and width are only for information. The electron is taken from its band's edge, though by this method it first traps itself in this crystal, by 0.95 eV, which would lower the zero-phonon line by as much. In our tests in GaN, this method's emission peaks were 0.15 to 0.9 eV too low.", "With the Fermi level less than 0.13 eV above the valence-band top, or less than 0.45 eV below the conduction-band bottom, its energy is below zero, so it would form until it had pushed the Fermi level back.", "Only the nearest neighbours are listed, so longer bonds may be left out. HSE06 often makes so wide a gap too narrow, by a few tenths of an eV or, in the widest, by over 2 eV, so levels may lie further from one edge or both than is given, and one just inside the true gap may be missed. The edges' error also passes into the formation energies of charged states, and of those with a shallow or localised carrier.", "The remark that a lower form exists rests on a run at a charge of −3, beyond the charges that were calculated here. So a further charge may be stable, but that doesn't show a lower form at any of these."]}, "run_times": {"this_property": ["Our DFT code, r²SCAN single point, 2 runs (16 atoms): 20 s (16 k-points) and 33 s (60 k-points) on 4 vCPUs (AMD EPYC).", "Our DFT code, r²SCAN single point with band energies, 3 runs (16 atoms, 16 k-points): from 17 s (bands at 27 k-points) to 28 s (bands at 54 k-points) on 16 vCPUs (AMD EPYC), summing to 71 s.", "Our DFT code, r²SCAN single point with band energies (16 atoms, 16 k-points, bands at 4 k-points): 17 s on 4 vCPUs (AMD EPYC).", "Our DFT code, HSE06 single point with band energies (16 atoms, 16 k-points, bands at 3 k-points): 3.0 min on 32 vCPUs (AMD EPYC).", "Our DFT code, r²SCAN single point with band energies (16 atoms, 45 k-points, bands at 4 k-points): 22 s on 4 vCPUs (AMD EPYC).", "Our DFT code, r²SCAN DFPT Γ-point phonons, permittivity and Born charges with their ground state (16 atoms, 24 k-points, further k-points of its own for the field's response): 46 s on 16 vCPUs (AMD EPYC).", "pydefect, finite-size charge corrections, 12 runs: 2 to 3 s each on 4 vCPUs (AMD EPYC), summing to 30 s.", "Its runs, timed or not, include those on the perfect crystal, and any on an element, but not those behind its hull of competing phases."]}}